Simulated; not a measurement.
{"step": "Ta(NH2)I5* → Ta(HI)(NH)I4*", "face": "ε-TaN(10-11)", "about": "Part of a network of reactions for the thermal atomic layer deposition of TaN on itself. The slab was cut from the crystal at rev-vdW-DF2's lattice (a = 5.210, c = 2.913 Å), and is 9.2 Å thick, with its lowest 58% of atoms held and N outermost. In rev-vdW-DF2 it had the lowest surface energy of 12 endings with the film's own formula, of 4 low-index faces that aren't polar, each in its smallest cell. In rev-vdW-DF2's tests of this slab with Cl, CO and an adatom, a finer k-mesh than the energies' moved an energy of adsorption by up to 0.02 eV (0.7%), a wider cell (where the site was the same) by 0.006 eV (0.3%), and more held layers by 0.03 eV (1.1%), where the percentages are of those energies' mean size. Vibrations are taken on a rigid slab, so by the reduced mass the stretch of a bond to one of its N, other than H's, can be a quarter or more too low. The film is taken to be this form of the crystal, though it may grow in another, or be amorphous.", "method": "Plane-wave PAW DFT in our DFT code. rev-vdW-DF2 made the structures and vibrations, from starts that learned potentials proposed, and r²SCAN+rVV10, optB88-vdW and RPBE are single points on those structures. optB88-vdW is close kin to rev-vdW-DF2, so their agreement shows little, and RPBE has no dispersion, so it binds large fragments too weakly. A star marks what is adsorbed. Each fragment is alone in its cell on a clean face, where a film that grows is crowded and rough. Energies are electronic, with no zero-point energy unless they say so. The slab is Ta48N48, with its lowest 56 atoms held, in a cell of 1.12 nm² by 27.5 Å, with a dipole correction. Its k-mesh is 2×2 shifted for structures and 3×3 shifted for energies, which are extrapolated from a Gaussian smearing of 0.2 eV. Each energy had a search for lower electronic states. rev-vdW-DF2's also tested for a magnet, and the other methods have spin only where it found one. Reactants and products are each at their lowest found, and apart, from runs that aren't among those timed here.", "search": "The learned potential PET-MAD began 36 scans and 80 guesses with the bonds half made, and refined the lowest.", "known_errors": ["Against 9 binding energies of H, O and small molecules on Ru, Rh and Ir, derived from measurements, the mean absolute error was 0.33 eV (29% of the mean size) in rev-vdW-DF2, 0.49 (43%) in r²SCAN+rVV10, 0.33 (29%) in optB88-vdW and 0.29 (25%) in RPBE. In rev-vdW-DF2, all of them were too strong. RPBE's error is mostly that of NH₃ and two alkanes, which it binds too weakly or not at all. In rev-vdW-DF2, 7 differences between them of over 0.2 eV (0.61 on average) were 25% off, and 100% had the right sign. So rev-vdW-DF2 missed our pass mark (0.2 eV and 25%, with differences under 50% off and 85% right in sign). Trends between faces are barely tested. No measured case had a halogen, a precursor or a large ligand, or was on Mo or a compound.", "In all 26 whole reactions that were checked against tabulated enthalpies (of metal halides, carbonyls and RuO₄), all four methods put the way from the gaseous precursor to the film too far uphill, by a mean 1.6 to 1.9 eV a molecule (47% to 57% of the mean size). Their spread doesn't show this error, and how it's shared among the steps is unknown.", "A random 162 steps were searched again on PET-MAD alone, about three times as hard and from another seed. In rev-vdW-DF2 its top was over 0.1 eV lower (about 14% of a typical barrier) in 24, and that much higher in 11. Only 10 of the lower ones were converged saddles that lead to the products, and those were at most 0.5 eV lower.", "As a test of the program alone, VASP made r²SCAN+rVV10 single points on the same structures for 1099 steps of smaller fragments without spin. Its barriers differed from our DFT code's by a mean 0.004 eV (0.6% of their mean size), and by at most 0.03."], "outcome": "Its barrier is unknown, which doesn't show that the step is slow. The search with the potential found no path from these reactants to these products.", "reaction_energy_eV": {"rev-vdW-DF2": 0.94, "r²SCAN+rVV10": 0.97, "optB88-vdW": 0.92, "RPBE": 1.45, "range": "0.53 eV, 50% of their mean size (0.05 eV without RPBE)", "signs": "agree"}, "run_times": ["a search for a fragment's poses with the learned potential PET-MAD (105 atoms): 875 s on 16 vCPUs (AMD EPYC).", "a search for a step's saddles with the learned potential PET-MAD (105 atoms): 7,252 s on 16 vCPUs (Intel Xeon)."]}